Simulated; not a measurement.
{"formula": "LiCe3(PO4)4", "space_group": "P1", "property": "electric field gradients and quadrupole couplings", "method": {"name": "r²SCAN+U (U = 1 eV on Ce)", "program": "dft", "known_error": "In our tests on 74 crystals, none a known magnet or with a U, 83 quadrupole couplings lay typically 10% from the measured ones, but small ones can be far off, and in four salts with nearly degenerate d orbitals Fe's Mössbauer splittings were mostly 1.6 to 3 times too large."}, "notes": ["The gradients are for atoms at rest. Vzz is the tensor's principal value of largest size. A coupling is the size of eQVzz/h, for the isotope's tabulated quadrupole moment Q (Stone, IAEA, INDC(NDS)-0833, 2021). A site's number counts its element's sites in the structure's order.", "Spin–orbit coupling is left out, which can move the gradients at and beside Ce. In our tests it moved some heavy elements' by next to nothing, and Bi's in Bi₂Se₃ by over half.", "The gradients are those of the magnetic state, whose order, uneven filling of the orbitals or slight distortion can give a site a gradient or an asymmetry that the structure's symmetry forbids. Where it makes a site's atoms differ, the largest is given. An NQR line leaves out the hyperfine field of that order, which would split it.", "The remaining notes are on the crystal's structure and ground state.", "In our tests on UO₂, CeO₂ and CeF₃, the gap in r²SCAN+U was about 1 to 3 eV too narrow (against the measured gaps in Chen and Kaltsoyannis, J. Phys. Chem. C 126, 11426, 2022; Lukens et al., Chemical Science, 2023; and Itoh et al., Journal of Luminescence, 2009).", "r²SCAN+U can choose the wrong magnetic order, or give one to a crystal that really has none."], "caution": "Some of these results are doubtful; see the notes after them.", "values": {"sites": {"Li": {"Vzz_1e21_V_per_m2": -0.075, "asymmetry": 0.37, "Vzz_axis": "at 28° to its shortest bond (to O)", "isotope": "7Li", "quadrupole_coupling_size_MHz": 0.073, "highest_NQR_line_MHz": 0.037}, "Ce1": {"Vzz_1e21_V_per_m2": null}, "Ce2": {"Vzz_1e21_V_per_m2": null}, "Ce3": {"Vzz_1e21_V_per_m2": null}, "P1": {"Vzz_1e21_V_per_m2": 2.15, "asymmetry": 0.7}, "P2": {"Vzz_1e21_V_per_m2": 2.27, "asymmetry": 0.95}, "P3": {"Vzz_1e21_V_per_m2": 2.22, "asymmetry": 0.54}, "P4": {"Vzz_1e21_V_per_m2": -1.98, "asymmetry": 0.33}, "O1": {"Vzz_1e21_V_per_m2": 9.08, "asymmetry": 0.06, "isotope": "17O", "quadrupole_coupling_size_MHz": 5.62, "highest_NQR_line_MHz": 1.68}, "O2": {"Vzz_1e21_V_per_m2": 8.53, "asymmetry": 0.21, "isotope": "17O", "quadrupole_coupling_size_MHz": 5.28, "highest_NQR_line_MHz": 1.57}, "O3": {"Vzz_1e21_V_per_m2": 7.18, "asymmetry": 0.13, "isotope": "17O", "quadrupole_coupling_size_MHz": 4.44, "highest_NQR_line_MHz": 1.33}, "O4": {"Vzz_1e21_V_per_m2": 8.69, "asymmetry": 0.25, "isotope": "17O", "quadrupole_coupling_size_MHz": 5.38, "highest_NQR_line_MHz": 1.59}, "O5": {"Vzz_1e21_V_per_m2": 6.58, "asymmetry": 0.33, "isotope": "17O", "quadrupole_coupling_size_MHz": 4.07, "highest_NQR_line_MHz": 1.2}, "O6": {"Vzz_1e21_V_per_m2": 9.02, "asymmetry": 0.05, "isotope": "17O", "quadrupole_coupling_size_MHz": 5.58, "highest_NQR_line_MHz": 1.67}, "O7": {"Vzz_1e21_V_per_m2": 8.08, "asymmetry": 0.18, "isotope": "17O", "quadrupole_coupling_size_MHz": 5.0, "highest_NQR_line_MHz": 1.49}, "O8": {"Vzz_1e21_V_per_m2": 8.91, "asymmetry": 0.26, "isotope": "17O", "quadrupole_coupling_size_MHz": 5.51, "highest_NQR_line_MHz": 1.63}, "O9": {"Vzz_1e21_V_per_m2": 8.5, "asymmetry": 0.27, "isotope": "17O", "quadrupole_coupling_size_MHz": 5.26, "highest_NQR_line_MHz": 1.56}, "O10": {"Vzz_1e21_V_per_m2": 6.98, "asymmetry": 0.36, "isotope": "17O", "quadrupole_coupling_size_MHz": 4.32, "highest_NQR_line_MHz": 1.26}, "O11": {"Vzz_1e21_V_per_m2": 8.48, "asymmetry": 0.28, "isotope": "17O", "quadrupole_coupling_size_MHz": 5.25, "highest_NQR_line_MHz": 1.55}, "O12": {"Vzz_1e21_V_per_m2": 8.8, "asymmetry": 0.05, "isotope": "17O", "quadrupole_coupling_size_MHz": 5.45, "highest_NQR_line_MHz": 1.63}, "O13": {"Vzz_1e21_V_per_m2": 8.61, "asymmetry": 0.19, "isotope": "17O", "quadrupole_coupling_size_MHz": 5.33, "highest_NQR_line_MHz": 1.59}, "O14": {"Vzz_1e21_V_per_m2": 8.65, "asymmetry": 0.24, "isotope": "17O", "quadrupole_coupling_size_MHz": 5.35, "highest_NQR_line_MHz": 1.59}, "O15": {"Vzz_1e21_V_per_m2": 7.66, "asymmetry": 0.3, "isotope": "17O", "quadrupole_coupling_size_MHz": 4.74, "highest_NQR_line_MHz": 1.4}, "O16": {"Vzz_1e21_V_per_m2": 8.8, "asymmetry": 0.11, "isotope": "17O", "quadrupole_coupling_size_MHz": 5.45, "highest_NQR_line_MHz": 1.63}}}, "structure": {"cell": {"a": 5.835, "b": 5.846, "c": 9.26, "alpha": 84.18, "beta": 83.29, "gamma": 73.63}, "sites": [["Li", "1a", 0, 0, 0], ["Ce", "1a", 0.1821, 0.0786, 0.3919], ["Ce", "1a", 0.5548, 0.4544, 0.5365], ["Ce", "1a", 0.6755, 0.5947, 0.9204], ["P", "1a", 0.2979, 0.2063, 0.787], ["P", "1a", 0.4451, 0.3294, 0.1555], ["P", "1a", 0.8134, 0.7102, 0.2799], ["P", "1a", 0.9301, 0.8344, 0.6617], ["O", "1a", 0.0456, 0.3068, 0.8598], ["O", "1a", 0.1816, 0.7403, 0.58], ["O", "1a", 0.2811, 0.1686, 0.1484], ["O", "1a", 0.2951, 0.2028, 0.6181], ["O", "1a", 0.3522, 0.5832, 0.0842], ["O", "1a", 0.4047, 0.9553, 0.8556], ["O", "1a", 0.4532, 0.3339, 0.3238], ["O", "1a", 0.463, 0.374, 0.7945], ["O", "1a", 0.558, 0.7977, 0.3612], ["O", "1a", 0.6967, 0.2396, 0.0765], ["O", "1a", 0.7686, 0.6688, 0.6501], ["O", "1a", 0.8019, 0.7007, 0.1173], ["O", "1a", 0.836, 0.083, 0.5812], ["O", "1a", 0.9061, 0.4579, 0.3585], ["O", "1a", 0.9339, 0.844, 0.825], ["O", "1a", 0.9676, 0.872, 0.3002]], "relaxed_in": "r²SCAN+U (U = 1 eV on Ce)", "starting_structure": "a guess, made by putting other elements into another crystal's structure, and relaxing or resizing it with learned potentials"}, "ground_state": {"method": "r²SCAN+U", "program": "dft", "energy_above_hull_meV_per_atom": 0, "magnetic_order": "ferromagnetic", "kind_of_order_is_decided_in_this_method": false}, "notes_on_the_results": {"notes": ["In 10²¹ V/m², Vzz comes out as −9.11 (asymmetry 0.25) at Ce1, −8.53 (asymmetry 0.15) at Ce2 and −10.9 (asymmetry 0.65) at Ce3. That isn't given as a value, since the f shell may be partly filled, and this calculation can't be relied on for which of its orbitals are filled.", "Where the asymmetry is near 1, Vzz's sign and axis say little.", "The remaining notes are on the crystal's structure and ground state.", "The crystal's relaxation began in space group Cm with 24 atoms in the primitive cell, and didn't keep that symmetry.", "The magnetic order is undecided, since the lowest states are too close to rank with confidence.", "The electrons with a U may settle in several states, and this is the lowest that a search found in this cell. An order of f orbitals can distort a crystal far more here than it really does."]}, "run_times": {"this_property": ["r²SCAN+U single point with electric field gradients (24 atoms, 336 k-points, spin-polarised): 17 min on 16 vCPUs (Intel Xeon)."]}}